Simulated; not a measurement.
{"material": "amorphous Al₀.₉Si₀.₁O₀.₃₄N₀.₈ on 4H-SiC", "family": "amorphous insulators on GaN and silicon carbide", "design": {"channel": "4H-SiC", "host": "Al", "guest": "Si", "share": 0.1, "nitrogen": 0.7}, "what": "band alignment of amorphous Al₀.₉Si₀.₁O₀.₃₄N₀.₈ on 4H-SiC(0001)", "method": "The line-up is the mean of 10 stacks in r²SCAN, and the insulator's edges are the median of 6 vibrating cells in dielectric-dependent PBE0. All were quenched with the learned potential PET-MAD. The channel's edges are HSE06's, with spin–orbit coupling. The code is our DFT code, but for the channel's lattice and spin–orbit shift and the permittivity, which are VASP's. The interfaces are abrupt, with no interlayer. A stack has a gap if r²SCAN gives it over 0.3 eV at its one k-point. The others are averaged in, and the barriers are unsound if they are the majority. VASP is version 6.6.1, in our patched build r9 for the channel, and our patched build r10 for the permittivity. Stacks and cells of the glass are tested by their structures, with limits of our own, and those that fail are left out of the means. A stack fails if no chain of bonds leads through its insulator, if it holds a molecule of N₂, or if it partly crystallised. A cell of the glass fails for either of the last two reasons, and also counts as partly crystallised if neighbouring cations' bond-order vectors q₆ overlap by over 0.5 on average. One with a bond between two anions is also run in r²SCAN on 2×2×2 k-points, and fails unless it has a gap of at least 0.5 eV there. Any that fail several tests are counted under only one. The method's own check against measurements was made without these tests. PET-MAD gives forces in two ways, as the gradient of its energy and by a quicker direct prediction, which needn't agree with it. The glass alone was quenched with the gradient. The stacks, and the glasses in the method's own check against measurements, were quenched with the direct forces. On average, the middles of the stacks' films are 96% as dense as the glass. The optical permittivity is from r²SCAN in VASP.", "check_against_measurements": {"summary": "Barriers for holes were compared with 18 photoemission values from three groups, mostly of simple oxides on GaN. A change of insulator within one group's values was 0.63 eV off, against 1.03 eV for predicting no change, but among the metal oxides alone it was hardly better than predicting no change. Barriers for electrons failed the same check (1.6 eV off, no better than no change), and oxynitrides, the interface's own dipole and the other properties are unchecked.", "properties": {"barrier for holes": {"bar": "missed, with an error in a change of 0.63 eV, where 0.5 was allowed and predicting no change gives 1.03", "least_change_taken_as_resolved": "0.65 eV"}}, "failed": {"barrier for electrons": "an error in a change of 1.63 eV, against a bar of 0.50 and 1.60 for predicting no change"}}, "known_limit": "Against 12 measured cases on GaN and SiC, ten of this method's conduction edges were within about 0.8 eV, as often high as low. MgO's was about 3 eV too low, and that of an oxide of Al and Ti 1.5 eV too high. So a change in the barrier for electrons between insulators was no better than predicting none.", "caveats": ["By our own rule, a cell is partly crystallised if its cations' strongest Bragg peak is over half a perfect crystal's. Glassy ones have 0.15 to 0.4 of it, and some lie between.", "The hybrid's gaps of these glasses can miss those of real films by about 2 eV either way. Silica's is 9.9 eV against a measured 8.9 (Afanas'ev and Stesmans, 2000), and MgO's barriers on GaN are 2.3 eV for holes and 0.1 for electrons, against a measured 1.2 and 2.8 (Supardan and colleagues, 2019)."], "percent_of_stacks_with_a_gap": 90.0, "channel_gap_ev": 3.137, "values": {"electron_barrier_ev": 0.558, "hole_barrier_ev": 0.86, "insulator_gap_ev": 4.555, "density_g_cm3": 3.029, "optical_permittivity": 3.845}, "standard_errors_of_sampling": {"electron_barrier_ev": 0.107, "hole_barrier_ev": 0.107, "insulator_gap_ev": 0.091, "density_g_cm3": 0.026, "optical_permittivity": 0.025}, "tests_of_the_structures": {"stacks": {"calculated": 10, "passed": 10}, "cells_of_the_glass": {"calculated": 6, "passed": 6}}, "definitions": "The barrier for holes is the channel's valence edge less the insulator's, and that for electrons is the insulator's conduction edge less the channel's. By our own rule, the glass's valence edge passes over one filled level for every 20 anions, which in oxides usually puts it 0.2 to 0.7 eV under the highest, and with nitrogen can put it further. Its conduction edge passes over up to as many empty levels that are spread over fewer than ten atoms.", "run_times": ["r²SCAN and HSE06 on the channel's crystal in our DFT code (8 atoms): 8 s on 16 vCPUs (Intel Xeon).", "melt and quench of the insulator on the channel with PET-MAD, 10 runs (308 atoms): 922 to 2,103 s each on 16 vCPUs (AMD EPYC, Intel Xeon).", "r²SCAN relaxation of the stack in our DFT code, 10 runs (404 atoms): 132 to 825 s each on 16 vCPUs (AMD EPYC, Intel Xeon).", "melt, quench and vibrations of the glass with PET-MAD, on its energy's gradient, 6 runs (131 atoms): 4,932 to 5,283 s each on 4 vCPUs (AMD EPYC).", "r²SCAN relaxation of the glass in our DFT code, 6 runs (131 atoms): 84 to 414 s each on 16 vCPUs (AMD EPYC, Intel Xeon).", "levels of the glass in our DFT code, once with HSE06 and twice with dielectric-dependent PBE0, 6 runs (131 atoms): 136 to 345 s each on 16 vCPUs (AMD EPYC, Intel Xeon)."]}